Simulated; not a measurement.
{"fragment": "H2O", "formula": "H2O", "covered_by": "O*, 9 in the cell, or 8.0 a nm²", "face": "Mo(110)", "about": "Part of a network of reactions for the thermal atomic layer deposition of Mo on itself. The slab was cut from the crystal at rev-vdW-DF2's lattice (a = 3.149 Å), and is 6.7 Å thick, with its lowest 50% of atoms held. In rev-vdW-DF2's tests of this slab with Cl, CO and an adatom, a finer k-mesh than the energies' moved an energy of adsorption by up to 0.03 eV (1.5%), a wider cell (where the site was the same) by 0.02 eV (0.8%), and more held layers by 0.02 eV (0.9%), where the percentages are of those energies' mean size. ", "method": "Plane-wave PAW DFT in our DFT code. rev-vdW-DF2 made the structures and vibrations, from starts that learned potentials proposed, and r²SCAN+rVV10, optB88-vdW and RPBE are single points on those structures. optB88-vdW is close kin to rev-vdW-DF2, so their agreement shows little. RPBE has no dispersion, so it binds large fragments too weakly, to the slab and to each other. A star marks what is adsorbed. Energies are electronic, with no zero-point energy unless they say so. PET-MAD ran with D3 dispersion. The slab is Mo64, with its lowest 32 atoms held, in a cell of 1.12 nm² by 22.5 Å, with a dipole correction. Its k-mesh is 2×2 shifted for structures and 3×3 for energies, which are extrapolated from a Gaussian smearing of 0.2 eV. Each energy had a search for lower electronic states. rev-vdW-DF2's also tested for a magnet, and the other methods have spin only where it found one. In a bond or a structure the slab's atoms are marked (s) and the layer's (l), and z is from the slab's highest atom under the layer alone. Atoms count as bonded within 1.22 times the sum of their covalent radii plus 0.1 Å, and hollows of different stacking aren't told apart. Wavenumbers are with the slab held still, so by the reduced mass the stretch of a bond to one of its atoms is too low, by up to about half where that atom is much the lighter. The layer is held still too, so the stretch of a heavy atom's bond to one of its light atoms can be several times too low. The layer's copies are spectators, and whatever the equation names is added to them. Every structure has that same count, which stay whole on the slab but are arranged anew, and its energy is taken against the layer alone, as its own search arranged it, which needn't be the lowest way. What is added can squeeze the spectators into the rest of a small cell, which can cost more than on a wide face at this coverage. Only a metal atom that is added, bare or in a complex, may bond to spectators, and not if one of its ligands is their like. Any other bond to one counts as another species, and so as another step. Whether such a layer would form, or last at a process's temperature, isn't tested here.", "the_layer_alone_in_rev-vdW-DF2": {"copies_by_their_bonds": {"O to 3 Mo": 9}}, "known_errors": ["Against 9 binding energies of H, O and small molecules on Ru, Rh and Ir, derived from measurements, the mean absolute error was 0.33 eV (29% of the mean size) in rev-vdW-DF2, 0.49 (43%) in r²SCAN+rVV10, 0.33 (29%) in optB88-vdW and 0.29 (25%) in RPBE. In rev-vdW-DF2, all of them were too strong. RPBE's error is mostly that of NH₃ and two alkanes, which it binds too weakly or not at all. In rev-vdW-DF2, 7 differences between them of over 0.2 eV (0.61 on average) were 25% off, and 100% had the right sign. So rev-vdW-DF2 missed our pass mark (0.2 eV and 25%, with differences under 50% off and 85% right in sign). Trends between faces are barely tested. No measured case had a halogen, a precursor or a large ligand, or was on Mo or a compound.", "That check is of clean faces. Among spectators only two values were checked, water's binding among O on Ru and CO's barrier to burning among O on Rh (with 0.44 of a layer, against the measured 0.5), and the mean absolute error was 0.18 eV (20% of the mean size) in rev-vdW-DF2, 0.33 (37%) in r²SCAN+rVV10, 0.18 (21%) in optB88-vdW and 0.27 (30%) in RPBE. These are too few for a pass.", "A lower arrangement may exist. A fragment that is no step's reactant has seldom had such a start.", "Of 161 random states and tops on covered faces, a search twice as long from another seed found one lower by over 0.1 eV for 29 (18%), by 1.12 eV at most, and only a higher one for 25. It found one for 1 of the 2 that had none.", "In 14 random cases with no spin in the narrower cells, VASP's r²SCAN+rVV10 gave the saddles' heights over their two ends within 0.008 eV of this program's on average (1.0% of their mean size), and 0.04 eV at worst."], "search": "The learned potential PET-MAD relaxed 56 starts, and then 32 changes to the lowest. Another learned potential relaxed the lowest again. DFT relaxed 5 of the proposed structures.", "reaction": "H2O(g) → H2O*", "its_energy_eV": {"covered": {"rev-vdW-DF2": -0.79, "r²SCAN+rVV10": -0.91, "optB88-vdW": -0.82, "RPBE": -0.27, "range": "0.64 eV, 92% of their mean size (0.12 eV without RPBE)", "signs": "agree"}, "clean": {"rev-vdW-DF2": -0.68, "r²SCAN+rVV10": -0.79, "optB88-vdW": -0.69, "RPBE": -0.29}}, "rise_from_the_clean_face_eV": {"rev-vdW-DF2": -0.1, "r²SCAN+rVV10": -0.12, "optB88-vdW": -0.13, "RPBE": 0.02, "range": "0.15 eV, of values near zero (0.03 eV without RPBE)", "signs": "too near zero to tell"}, "in_rev-vdW-DF2": {"bonded": "O to 1 Mo", "bonded_on_the_clean_face": "O to 1 Mo", "bonds_to_the_slab_Å": {"O1–Mo(s)": [2.29]}, "own_bonds_Å": {"O1–H2": 0.99, "O1–H3": 0.98}, "bader_charge_e": 0.06, "bader_charges_e": {"O1": -1.13, "H2": 0.6, "H3": 0.59}, "work_function_eV": {"the_layer_alone": 5.43, "with_it": 4.99}, "wavenumbers_cm-1": "144 182 276 423 619 683 1561 3393 3538", "to_the_nearest_spectators_Å": ["H2–O(l) 1.90", "H3–O(l) 2.06", "H3–O(l) 3.38"], "structure_Å": "O1 0.00 0.00 2.23; H2 -0.86 0.47 2.31; H3 -0.13 -0.90 2.59; Mo(s) 0.27 -0.49 0.01; O(l) -2.12 1.13 1.05; O(l) -0.12 -2.25 1.04; O(l) -2.84 -2.16 1.02"}, "run_times": ["a search for a fragment's layers with the learned potential PET-MAD (89 atoms): 1,288 s on 16 vCPUs (AMD EPYC).", "anneals by molecular dynamics, and relaxations with a learned potential, and not DFT (73 atoms): 126 s on one shared H100.", "relaxations with a learned potential, and not DFT, 2 runs (73 to 76 atoms): 1 s each on one shared H100.", "rev-vdW-DF2 relaxation of a slab in our DFT code, 9 runs (73 to 76 atoms): 36 to 149 s each on 16 vCPUs (AMD EPYC).", "rev-vdW-DF2 single point on a slab in our DFT code, with a search for lower electronic states, 3 runs (73 to 76 atoms): 18 to 263 s each on 16 vCPUs (AMD EPYC).", "a search for a fragment's poses with the learned potential PET-MAD (67 atoms): 46 s on 16 vCPUs (AMD EPYC).", "a search for a fragment's poses among spectators with the learned potential PET-MAD (76 atoms): 132 s on 16 vCPUs (AMD EPYC).", "r²SCAN+rVV10 single point on a slab in our DFT code, with a search for lower electronic states, 2 runs (73 to 76 atoms): 95 to 121 s each on 16 vCPUs (AMD EPYC).", "optB88-vdW single point on a slab in our DFT code, with a search for lower electronic states, 2 runs (73 to 76 atoms): 36 to 58 s each on 16 vCPUs (AMD EPYC).", "RPBE single point on a slab in our DFT code, with a search for lower electronic states, 2 runs (73 to 76 atoms): 32 to 48 s each on 16 vCPUs (AMD EPYC).", "rev-vdW-DF2 force constants of an adsorbate by finite differences in our DFT code (76 atoms): 214 s on 16 vCPUs (AMD EPYC)."]}